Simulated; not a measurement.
{"formula": "SrMg4In15", "space_group": "P4/mmm", "property": "optical response and colour of a metal", "method": {"name": "r²SCAN", "program": "dft", "known_error": "In our tests on 21 metals, its reflectance near 633 nm missed the measured one by 4 percentage points in the median, but by 19 to 28 in copper, TiN and AuAl₂, and in an earlier test by 38 in VN."}, "notes": ["The spectrum is that of independent particles, without local fields or spin–orbit coupling. The free electrons' damping isn't calculated, but taken as 0.1 eV. The transitions between bands are smeared by 0.1 eV, and their lifetimes, which would smooth peaks and dips, are left out.", "A reflectance is a flat surface's at normal incidence, and the colour is that of its mirror reflection in daylight. They and ε are means over polarisations. The film is free-standing and has that mean ε, and the sunlight is AM1.5G. The sphere is far smaller than the wavelength, and a value for a range is a mean over photon energy.", "The lowest plasmon is taken as the first energy at which ε₁ rises through zero with an ε₂ under 2, or under 5 if that zero is sharp. The strongest peak of energy loss can lie far higher. Over 8 eV ε₁ often grazes zero, so the plasmon can be many eV wide, and another zero could have counted. Its energy hasn't been tested against measurement."], "structure": {"cell": {"a": 4.664, "c": 23.01}, "sites": [["Sr", "1a", 0, 0, 0], ["Mg", "2g", 0, 0, 0.2053], ["Mg", "2g", 0, 0, 0.4018], ["In", "1c", 0.5, 0.5, 0], ["In", "2e", 0, 0.5, 0.5], ["In", "2h", 0.5, 0.5, 0.2073], ["In", "2h", 0.5, 0.5, 0.4026], ["In", "4i", 0, 0.5, 0.1103], ["In", "4i", 0, 0.5, 0.3042]], "relaxed_in": "r²SCAN", "starting_structure": "a calculated one from the Alexandria database"}, "values": {"unscreened_plasma_energy_of_free_electrons_eV": 6.75, "least_unscreened_plasma_energy_over_polarisations_eV": 5.85, "polarisation_of_plasmon_and_onset": "across c", "lowest_plasmon_eV": 11.29, "interband_onset_eV": null, "reflectance_percent": {"450 nm": 86, "550 nm": 88, "633 nm": 88, "650 nm": 89}, "permittivity_at_633_nm": {"ε1": -37, "ε2": 15}, "interband_ε2": {"0.5 eV": 168, "0.75 eV": 148, "1 eV": 85, "1.25 eV": 50, "1.5 eV": 30, "2 eV": 14, "3 eV": 5.2, "5 eV": 1.4}, "plasmonic_quality_−ε1/ε2_at_633_nm": 2.4, "colour_CIELAB": {"L*": 95, "a*": 0, "b*": 1, "C*": 1}, "sunlight_absorbed_by_an_opaque_piece_percent": 12, "daylight_through_a_10_nm_film_percent": 17, "width_of_hyperbolic_range_eV": 0.0, "absorption_of_a_small_sphere_in_water_um2_per_um3": {"400 to 700 nm": 5.1, "700 to 1350 nm": 1.0}, "mean_interband_ε2_from_800_to_2500_nm": 92}, "ground_state": {"method": "r²SCAN", "program": "dft", "energy_above_hull_meV_per_atom": 40, "magnetic_order": "none"}, "notes_on_the_results": {"notes": ["The free electrons' plasma energy is 6.75 eV (7.2 across c and 5.8 along c). The plasmon is given for light polarised across c, where the crystal conducts best. With the transitions between bands, the lowest plasmon lies at 11.29 eV, where that polarisation's ε₁ rises through zero and ε₂, with the free electrons' part, is 0.11.", "For light polarised across c, the ε₂ of the transitions between bands is already over 1 at 0.3 eV, the lowest energy that is looked at, so no onset is given. A clear window, in which it stays under 1 just above the plasmon, is looked for only where the plasmon lies under 5 eV.", "The absorption of a small sphere of it in water has no strong, clear peak between 0.5 and 5 eV, but rises to 142 μm² per μm³ by 5 eV. The sphere's plasmon needs ε₁ near −3.5 and a small ε₂."]}, "run_times": {"this_property": ["r²SCAN single point with independent-particle optics (20 atoms, 128 k-points, 64-point k-mesh for the optics, 271 bands, k·p interpolation between the k-points): 8.9 min on 4 vCPUs (Intel Xeon)."]}}